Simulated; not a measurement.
{"formula": "LaPdPtIn", "space_group": "P6_3mc", "property": "relaxed structure and formation energy", "method": {"name": "r²SCAN", "program": "our DFT code", "known_error": "On alloys and other crystals with few anions or none in our tests, it missed measured formation enthalpies by 0.05 eV per atom and volumes by 1.5% on average. Its competing phases and elements may have used any of our builds. Put on one zero, their energies agreed within 0.13 meV per atom in nine of ten, but about one magnetic run in fifty ended in another state."}, "notes": ["A learned potential took the relaxation's first steps, and DFT finished it. No distortion of lower symmetry was looked for, except any that an order of spins or orbitals brings, so the crystal may be unstable against one.", "The values with spin–orbit coupling rest on a further run, with no atom moved. All the others leave it out. In our tests on six compounds, our DFT code and VASP differed by 0.01 eV per atom on average in the coupling's effect on the formation energy.", "The hull is built from a list of measured and predicted phases of these elements, in the same method. Most of those were relaxed by a learned potential and then loosely by DFT, which in a few left the potential's cell as it was.", "In our tests the cohesive energies of 22 transition metals missed by 0.4 eV per atom on average, and a compound carries its elements' errors in proportion.", "The states at the Fermi level are averaged over about 0.1 eV.", "The formation energy is relative to double hcp La, fcc Pd (ferromagnetic in r²SCAN, unlike the real metal; the moments lower that metal by about 10 meV per Pd atom), fcc Pt and tetragonal In.", "Our list of phases has no other structure of this formula, so none was compared."], "structure": {"cell": {"a": 4.643, "c": 9.446}, "sites": [["La", "2b", "1/3", "2/3", 0], ["Pd", "2b", "1/3", "2/3", 0.3272], ["Pt", "2b", "1/3", "2/3", 0.6696], ["In", "2a", 0, 0, 0.245]], "relaxed_in": "r²SCAN", "before_relaxation": {"source": "a calculated one from the Open Quantum Materials Database", "space_group": "P6_3mc", "cell": {"a": 4.684, "c": 9.366}, "sites": [["La", "2b", "1/3", "2/3", 0], ["Pd", "2b", "1/3", "2/3", 0.3313], ["Pt", "2b", "1/3", "2/3", 0.6649], ["In", "2a", 0, 0, 0.2466]]}}, "values": {"formation_energy_eV_per_atom": -0.956, "energy_above_hull_meV_per_atom": 10, "cohesive_energy_eV_per_atom": 4.98, "band_gap_eV": 0.0, "states_at_fermi_level_per_eV_per_atom": 0.49, "unenhanced_sommerfeld_coefficient_mJ_per_K2_per_mol_of_atoms": 1.16, "density_g_per_cm3": 10.45, "volume_Å3_per_atom": 22.05, "magnetic_order": "none", "formation_energy_with_spin_orbit_eV_per_atom": -0.938, "band_gap_with_spin_orbit_eV": 0.0, "states_at_fermi_level_with_spin_orbit_per_eV_per_atom": 0.49, "dimensions_of_bonding": 3, "is_polar": true, "nearest_neighbours_Å": {"Pt–In": 2.77, "Pd–In": 2.79, "La–Pd": 3.09}, "neighbours": {"La": "4 Pd (1 at 3.09 and 3 at 3.14 Å), 4 Pt at 3.12 Å and 6 In (3 at 3.54 and 3 at 3.60 Å)", "Pd": "3 In at 2.79 Å, 4 Pt (3 at 3.07 and 1 at 3.23 Å) and 4 La (1 at 3.09 and 3 at 3.14 Å)", "Pt": "3 In at 2.77 Å, 4 Pd (3 at 3.07 and 1 at 3.23 Å) and 4 La at 3.12 Å", "In": "3 Pt at 2.77 Å, 3 Pd at 2.79 Å and 6 La (3 at 3.54 and 3 at 3.60 Å) [distorted icosahedron]"}, "lowest_mixture_of_other_formulas": [{"formula": "LaPd3In2", "space_group": "Pnma", "share_of_atoms": 0.436, "formation_energy_eV_per_atom": -0.795, "structure_is_by_analogy": true}, {"formula": "LaPtIn", "space_group": "P-62m", "share_of_atoms": 0.306, "formation_energy_eV_per_atom": -1.104, "structure_is_from": "the Materials Project"}, {"formula": "La7Pt16", "space_group": "I-42m", "share_of_atoms": 0.213, "formation_energy_eV_per_atom": -1.148, "structure_is_by_analogy": true}, {"formula": "La4Pd12In", "space_group": "Im-3m", "share_of_atoms": 0.045, "formation_energy_eV_per_atom": -0.834, "structure_is_from": "Alexandria"}], "energy_above_that_mixture_meV_per_atom": 10}, "notes_on_the_results": {"notes": ["No lower state came from starting with parallel or opposed spins."]}, "run_times": {"relaxation_and_ground_state": ["The learned potential PET-MAD, first guess at the structure, which DFT may not use (8 atoms): 9 s on 4 vCPUs (AMD EPYC).", "Our DFT code, r²SCAN single point, 7 runs (8 atoms): from 13 s (256 k-points, light settings) to 28 s (75 k-points, spin-polarised) on 4 vCPUs, summing to 2.4 min.", "Our DFT code, r²SCAN single point, 3 runs (16 atoms, 128 k-points, spin-polarised, light settings): 16 to 29 s each on 16 vCPUs (AMD EPYC), summing to 72 s.", "Our DFT code, r²SCAN relaxation (8 atoms, 256 k-points, 5 steps): 25 s on 4 vCPUs (AMD EPYC).", "Our DFT code, r²SCAN single point with band energies (8 atoms, 405 k-points, bands at 114 k-points): 28 s on 4 vCPUs (AMD EPYC).", "Our DFT code, r²SCAN single point with density of states (8 atoms, 147 k-points, 1,176-point k-mesh for the density of states): 18 s on 4 vCPUs (AMD EPYC).", "Our DFT code, r²SCAN+SOC single point with density of states (8 atoms, 147 k-points, 1,176-point k-mesh for the density of states): 25 s on 16 vCPUs (AMD EPYC).", "Together these used 41 vCPU-minutes."]}}